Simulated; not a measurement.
{"formula": "K2Pt(CN)4Br2", "space_group": "P2_1/c", "property": "orbital make-up of the electronic states", "method": {"name": "r²SCAN, with Löwdin's projections of the states", "program": "our DFT code", "known_error": "In our tests on 61 crystals, our DFT code and VASP agreed within 0.05 eV on a centre and 1 point on a share nine times in ten, but another choice of orbitals often changes a share by 10 to 60% of itself, and typically moves a centre by 0.1 eV, or by 0.3 for an early metal's d and 0.7 for a metal's p."}, "notes": ["Our DFT code projects the states on free atoms' orbitals, made orthogonal by Löwdin's method, and our own script averages over energy, so counts and shares are approximate.", "A shell's centre is the mean energy of the middle 80% of its filled states, over all its element's atoms, and its marks are the means around their 10% and 90% points. Its count includes its share of the bonds, so a formally empty shell has one too.", "What a shell has below the lowest energy that is counted, as in the 2s bands of N, O and F, is left out, so its count can be short.", "Energies are from the valence-band top, and states are counted down to −12 eV, or −17 for K 3p. A shell may have gaps between its marks, so its centre is a mean and needn't be a level. Weight in a distant band can pull a mark far out, and the centre too.", "The shares of the highest filled and the lowest empty state are means over any states that are degenerate with them. Those within 0.3 eV can differ, since a flatter band nearby can outweigh that state.", "The rest of the states lies in shells that aren't named, such as most elements' outer s, or in no orbital, as between the atoms. Most metals' empty p shells aren't projected on, so their neighbours' counts and shares take in part of that weight.", "These states are calculated without spin–orbit coupling, which would split Br 4p and Pt 5d.", "The remaining notes are on the crystal's structure and ground state.", "In our tests on compounds of Rh, Ir, Pd, Pt or Au with oxygen or a halogen, the gap in r²SCAN was typically 30 to 50% narrower than HSE06's, which may itself be too wide."], "values": {"filled_shells": {"K 3p": {"electrons_per_atom": 6.0, "centre_eV": -11.41, "lower_mark_eV": -11.5, "upper_mark_eV": -11.4}, "Pt 5d": {"electrons_per_atom": 8.2, "centre_eV": -4.32, "lower_mark_eV": -8.0, "upper_mark_eV": -1.3}, "C 2p": {"electrons_per_atom": 2.6, "centre_eV": -3.34, "lower_mark_eV": -7.2, "upper_mark_eV": -1.6}, "N 2p": {"electrons_per_atom": 3.6, "centre_eV": -2.41, "lower_mark_eV": -4.1, "upper_mark_eV": -1.5}, "Br 4p": {"electrons_per_atom": 5.3, "centre_eV": -1.03, "lower_mark_eV": -3.9, "upper_mark_eV": -0.3}}, "shares_within_0.3_eV_of_the_valence_band_top_percent": {"Br 4p": 87, "Pt 5d": 9, "N 2p": 2, "C 2p": 1, "the rest": 1}, "shares_within_0.3_eV_of_the_conduction_band_bottom_percent": {"Br 4p": 52, "Pt 5d": 30, "C 2p": 4, "N 2p": 1, "the rest": 13}, "shares_of_the_highest_filled_state_percent": {"Br 4p": 87, "Pt 5d": 11, "N 2p": 1}, "shares_of_the_lowest_empty_state_percent": {"Br 4p": 49, "Pt 5d": 31, "C 2p": 3, "the rest": 17}}, "structure": {"cell": {"a": 7.207, "b": 8.979, "c": 8.679, "beta": 106.76}, "sites": [["K", "4e", 0.4986, 0.2239, 0.6225], ["Pt", "2a", 0, 0, 0], ["C", "4e", 0.1959, 0.0468, 0.2099], ["C", "4e", 0.204, 0.0382, 0.8892], ["N", "4e", 0.3167, 0.073, 0.3275], ["N", "4e", 0.3284, 0.0606, 0.8324], ["Br", "4e", 0.1036, 0.7322, 0.0334]], "relaxed_in": "r²SCAN", "starting_structure": "a measured one from the Crystallography Open Database"}, "ground_state": {"method": "r²SCAN", "program": "our DFT code", "energy_above_hull_meV_per_atom": 335, "magnetic_order": "none"}, "notes_on_the_results": {"notes": ["The highest energy at which K 3p holds most of the states is −11.35 eV, and the next band begins 2.70 eV above that."]}, "run_times": {"this_property": ["Our DFT code, r²SCAN single point with density of states (26 atoms, 36 k-points, 392-point k-mesh for the density of states): 67 s on 16 vCPUs (AMD EPYC)."]}}